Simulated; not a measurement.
{"formula": "NiZr2S4", "space_group": "Fd-3m", "property": "optical response and colour of a metal", "method": {"name": "r²SCAN", "program": "dft", "known_error": "In our tests on 21 metals, its reflectance near 633 nm missed the measured one by 4 percentage points in the median, but by 19 to 28 in copper, TiN and AuAl₂, and in an earlier test by 38 in VN."}, "notes": ["The spectrum is that of independent particles, without local fields or spin–orbit coupling. The free electrons' damping isn't calculated, but taken as 0.1 eV. The transitions between bands are smeared by 0.1 eV, and their lifetimes, which would smooth peaks and dips, are left out.", "A reflectance is a flat surface's at normal incidence, and the colour is that of its mirror reflection in daylight. They and ε are means over polarisations. The film is free-standing and has that mean ε, and the sunlight is AM1.5G. The sphere is far smaller than the wavelength, and a value for a range is a mean over photon energy. The dip is the lowest clear local minimum from 390 to 750 nm, and its place is only rough."], "caution": "Some of these results are doubtful; see the notes after them.", "values": {"unscreened_plasma_energy_of_free_electrons_eV": null, "lowest_plasmon_eV": null, "interband_onset_eV": null, "reflectance_percent": {"450 nm": 33, "550 nm": 25, "633 nm": 41, "650 nm": 44}, "permittivity_at_633_nm": {"ε1": -1.1, "ε2": 7.4}, "dip_in_reflectance": {"wavelength_nm": 520, "reflectance_percent": 24}, "interband_ε2": {"0.5 eV": 23, "0.75 eV": 22, "1 eV": 31, "1.25 eV": 26, "1.5 eV": 17, "2 eV": 6.8, "3 eV": 9.6, "5 eV": 6.4}, "plasmonic_quality_−ε1/ε2_at_633_nm": 0.14, "colour_CIELAB": {"L*": 60, "a*": 16, "b*": -5, "C*": 17}, "sunlight_absorbed_by_an_opaque_piece_percent": 56, "daylight_through_a_10_nm_film_percent": 57, "absorption_of_a_small_sphere_in_water_um2_per_um3": {"400 to 700 nm": 20, "700 to 1350 nm": 7.7}, "mean_interband_ε2_from_800_to_2500_nm": 25}, "structure": {"origin_choice": 2, "cell": {"a": 10.289}, "sites": [["Ni", "8a", 0.125, 0.125, 0.125], ["Zr", "16d", 0.5, 0.5, 0.5], ["S", "32e", 0.249, 0.249, 0.249]], "relaxed_in": "r²SCAN", "starting_structure": "a calculated one from the Alexandria database"}, "ground_state": {"method": "r²SCAN", "program": "dft", "energy_above_hull_meV_per_atom": 65, "magnetic_order": "none"}, "notes_on_the_results": {"notes": ["In this method it is a semimetal, whose few free carriers depend on how the Fermi level is smeared. Their plasma energy comes out about 1.1 eV, which is too rough to count as a value, and the plasmon gets none either.", "Up to 8 eV, the mean ε₂ of the transitions between bands has local peaks of 31 at 1.0 eV, 9.6 at 3.0 eV, 7.2 at 4.6 eV and 11 at 6.5 eV. It is already over 1 at 0.3 eV, the lowest energy that is looked at, so no onset is given.", "Between 0.5 and 5 eV, a small sphere of it in water absorbs with its most prominent peak at 3.36 eV, where its cross-section for each volume is 38 μm² per μm³ and ε is 1.0 + 6.0i. The sphere's plasmon needs ε₁ near −3.5 and a small ε₂.", "The remaining notes are on the crystal's structure and ground state.", "The crystal lies 65 meV per atom above another structure of this formula, one from the Materials Project in space group Cm."]}, "run_times": {"this_property": ["r²SCAN single point with independent-particle optics (14 atoms, 6×6×6 k-mesh, 176 bands, k·p interpolation between the k-points): 1.7 min on 4 vCPUs (Intel Xeon)."]}}